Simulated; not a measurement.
{"formula": "Sr3ReH7", "space_group": "P6_3/mmc", "property": "refractive index and optical absorption", "method": {"name": "r²SCAN by independent particles, moved to HSE06's gap, without excitons, local fields, phonons or spin–orbit coupling", "program": "dft", "known_error": "In our tests on 54 crystals with direct gaps over 1.2 eV, it missed the refractive index measured below the gap by 3% on average, while Abbe numbers were about a quarter too high, and absorption near the edge was often only half the measured."}, "notes": ["If p, d or f levels of Re form a band edge, spin–orbit coupling mixes them, which can brighten a weak or forbidden transition, though not one that parity forbids, and can shrink the spread between polarisations.", "The onsets share the error of HSE06's gap. In our tests on 150 semiconductors to which it gave 1 to 4 eV, HSE06 missed the measured gap by 0.3 eV on average, and was up to about 1 eV too narrow in ionic ones.", "The remaining notes are on the crystal's structure and ground state.", "With spin–orbit coupling a gap in r²SCAN is usually too narrow, so it needn't be nearer the real one than the gap without."], "caution": "Some of these results are doubtful; see the notes after them.", "values": {"refractive_index_at_long_wavelengths": 2.08, "electronic_permittivity": 4.34, "refractive_index_at_589_nm": 2.29, "refractive_index_at_589_nm_by_polarisation": {"across c": 2.31, "along c": 2.26}, "birefringence_at_long_wavelengths": 0.013, "birefringence_at_589_nm": 0.05, "abbe_number": null, "onset_of_direct_absorption_at_1_per_μm_eV": 2.09, "onset_above_band_gap_eV": 0.37, "onset_of_direct_absorption_at_10_per_μm_eV": 3.6, "direct_absorption_at_589_nm_per_μm": 1.1, "efficiency_of_an_ideal_solar_cell_0.5_μm_thick_by_direct_absorption_percent": 16.9}, "structure": {"cell": {"a": 5.494, "c": 12.96}, "sites": [["Sr", "2b", 0, 0, 0.25], ["Sr", "4f", "1/3", "2/3", 0.0624], ["Re", "2a", 0, 0, 0], ["H", "2c", "1/3", "2/3", 0.25], ["H", "12k", 0.1511, 0.3022, 0.5834]], "relaxed_in": "r²SCAN", "starting_structure": "a guess, made by putting other elements into another crystal's structure, and relaxing or resizing it with learned potentials"}, "ground_state": {"method": "r²SCAN", "program": "dft", "energy_above_hull_meV_per_atom": 44, "magnetic_order": "none"}, "notes_on_the_results": {"notes": ["Every transition is moved up by 0.69 eV, which makes the least direct gap 1.82 eV, as in HSE06. The band gap in HSE06 is 1.72 eV, and without phonons nothing is absorbed between the two.", "The transition across r²SCAN's least direct gap, at M, is forbidden or nearly so: its Kane energy 2|p|²/m is under 0.01 eV. No transition at that point up to 3.0 eV higher has a mean Kane energy of 1 eV.", "Some polarisation reaches 1 per μm at 2.05 eV, and at 2.30 eV all of them do, a spread of 0.25 eV. By axis, it is first reached at 2.05 eV across c and 2.30 eV along c.", "Up to 9 eV, the mean ε₂, smoothed by 0.1 eV, has 5 peaks, of which the lowest in energy and the most prominent are 1.2 at 2.5 eV, 3.4 at 4.5 eV, 4.8 at 6.2 eV and 6.5 at 7.9 eV.", "Light of 589 nm lies above the direct gap, so the index there is the real part of a complex one, which we haven't tested and which can change fast with the wavelength. The mean index doesn't rise from 656 nm to 486, where it is 2.23 and 2.19, so it has no Abbe number.", "Sunlight (AM1.5G) offers 21.8 mA/cm² above the band gap of 1.72 eV, of which a film 500 nm thick on a mirror, with no reflection at its front, absorbs 13.0 by direct transitions. With only the radiative loss of a perfect absorber with that gap, a film's efficiency would be 16.9%.", "Spin–orbit coupling, which is left out, narrows the least direct gap by 0.13 eV, and may move the onsets by as much.", "The remaining notes are on the crystal's structure and ground state.", "At its size, the gap in r²SCAN is typically 20 to 40% too narrow, by our tests, and can be under half the real one."]}, "run_times": {"this_property": ["HSE06 single point with band energies (22 atoms, 75 k-points, bands at 5 k-points): 28 s on 16 vCPUs (Intel Xeon).", "r²SCAN single point with independent-particle optics (22 atoms, 75 k-points, 163 bands, k·p interpolation between the k-points): 76 s on 4 vCPUs (Intel Xeon).", "r²SCAN single point with independent-particle optics (22 atoms, 75 k-points, 1 k-point for the optics, 69 empty bands): 19 s on 4 vCPUs (Intel Xeon).", "Together these used 14 vCPU-minutes."]}}